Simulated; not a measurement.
{"formula": "Sr2AgCuO4", "space_group": "P4/mmm", "property": "surface energy and work function", "of": {"face": "(1 0 0)", "termination": "half a plane of SrAg, with 2 O at 1.53 Å beneath it as cut"}, "method": {"name": "r²SCAN on a slab", "program": "dft", "known_error": "In our r²SCAN tests, work functions were 0.2 eV too low on average and up to 0.7 (37 faces of 16 crystals), and five elements' mean surface energies within 21% of measurement; compounds' are untested."}, "notes": ["The surface stress is rough: in our test on one face of a metal, it went from 0.8 to 1.9 N/m with the mesh and the thickness.", "The cut leaves half of one plane on each side, and a face that ends in a whole plane can have very different values.", "The cut breaks 20.5 Sr–O (2.65 Å) and 10.3 Ag–O (2.17 Å) bonds per nm², for the two new faces together.", "The slab is bare and stoichiometric. A learned potential (PET-OMat) chose its cut and starting positions, from which r²SCAN relaxed it. A reconstruction may have been missed, and no other thickness was tried.", "The remaining notes are on the crystal's structure and ground state.", "r²SCAN binds monovalent Cu in oxides too weakly against divalent Cu and the metal, by about 0.1 eV for each Cu atom in our test against measurement. So it makes Cu₂O unstable against CuO and Cu, though the real one is stable."], "caution": "The crystal's structure or ground state is in some doubt; see the notes after the results.", "values": {"surface_energy_J_per_m2": 1.47, "work_function_eV": 2.44, "tensile_surface_stress_averaged_over_directions_N_per_m": -0.2, "outer_atoms_move_out_from_slab_middle_A": {"Sr": -0.42, "Ag": -0.07}}, "structure": {"cell": {"a": 5.743, "c": 3.392}, "sites": [["Ag", "1a", 0, 0, 0], ["Sr", "2e", 0, 0.5, 0.5], ["Cu", "1c", 0.5, 0.5, 0], ["O", "4j", 0.2666, 0.2666, 0]], "relaxed_in": "r²SCAN", "starting_structure": "a calculated one, made by putting other elements into a structure from the Materials Project or the Crystallography Open Database and relaxing it with the learned potential PET-OMat", "slab": {"atoms": 32, "thickness_A": 11.5, "surface_cell": {"a": 5.74, "b": 6.78, "gamma": 90.0}}}, "ground_state": {"method": "r²SCAN", "program": "dft", "energy_above_hull_meV_per_atom": 11, "magnetic_order": "none"}, "notes_on_the_results": {"notes": ["The remaining notes are on the crystal's structure and ground state.", "The crystal's relaxation began in space group C2/m with 8 atoms in the primitive cell, and ended within 0.03 Å of the higher symmetry of space group P4/mmm.", "By the formula's charges, there are holes on its Cu, its Ag or its anions, which r²SCAN may spread too far. So the real crystal may have moments or a gap, as most other salts with such holes do in our calculations."]}, "run_times": {"this_property": ["The learned potential PET-OMat, first guess at the structure, which DFT may not use (8 atoms): 8 s on 4 vCPUs (Intel Xeon).", "The learned potential PET-OMat, screening and relaxations of candidate slabs, 3 runs (at most 96 atoms): from 54 s (1 face) to 4.0 min (12 faces) on 16 vCPUs, summing to 6.3 min.", "r²SCAN relaxation in a fixed cell, 3 runs (cell with vacuum): from 15 s (24 atoms, 55 k-points, 5 steps) to 87 s (32 atoms, 36 k-points, 6 steps) on 16 vCPUs, summing to 2.6 min.", "r²SCAN single point, 4 runs: from 23 s (32 atoms, 81 k-points, cell with vacuum) to 2.0 min (32 atoms, 80 k-points, cell with vacuum) on 16 vCPUs, summing to 4.0 min.", "r²SCAN single point, 2 runs (8 atoms): 2.1 min (1,792 k-points) and 2.2 min (2,025 k-points) on 4 vCPUs (Intel Xeon).", "Together these used 3.8 vCPU-hours.", "These runs were for 3 cuts of its faces together."]}}